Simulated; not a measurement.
{"formula": "AgCuIn2S4", "space_group": "I-4", "property": "Seebeck coefficient against doping and temperature", "of": {"carriers": "holes"}, "method": {"name": "Boltzmann equation at a constant relaxation time, on HSE06's bands with spin–orbit coupling, as our own script fitted them to its levels and r²SCAN's", "program": "The DFT code and BoltzTraP2 26.3.1", "known_error": "In our tests on 16 doped crystals with gaps under 1 eV in r²SCAN, it missed 66 measured coefficients by 20 μV/K in the median, and nine in ten by under 70."}, "notes": ["BoltzTraP2 interpolated the bands from 205 k-points that symmetry leaves distinct, and misses further points near the edges by about 1 meV.", "Each mass is that of one parabolic band with as many holes and the same conductivity or Seebeck coefficient.", "The values without an axis are for grains of all orientations side by side.", "While one sign of carrier conducts, the coefficient depends on how the relaxation time changes with energy, and not on its length. The second set of values has scattering in proportion to the density of states, which in doped crystals missed measurements by more, nearly always falling short, and sometimes had the wrong sign.", "Doping only moves the Fermi level in the static crystal's bands, which is crude at 10²¹ per cm³. Phonon drag and polarons are left out, and whether the crystal can be so doped or so heated isn't calculated.", "The remaining notes are on the crystal's structure and ground state.", "r²SCAN puts Cu's and Ag's filled d levels too high, so such a compound's gap is typically 0.6 to 1.1 eV too narrow, and can close."], "caution": "Some of these results are doubtful; see the notes after them.", "structure": {"cell": {"a": 5.671, "c": 11.362}, "sites": [["Ag", "2a", 0, 0, 0], ["Cu", "2c", 0, 0.5, 0.25], ["In", "2b", 0, 0, 0.5], ["In", "2d", 0, 0.5, 0.75], ["S", "8g", 0.2318, 0.2588, 0.3668]], "relaxed_in": "r²SCAN", "starting_structure": "a calculated one from the Materials Project"}, "values": {"net_doping_per_cm3": [1e+18, 1e+19, 1e+20, 1e+21], "seebeck_coefficient_microvolt_per_K": {"300 K": [600, 405, 222, 73], "600 K": [702, 504, 308, 131], "900 K": [749, 555, 358, 170]}, "seebeck_coefficient_with_scattering_by_density_of_states_microvolt_per_K": {"300 K": [472, 283, 143, 41], "600 K": [618, 421, 236, 82], "900 K": [518, 483, 290, 114]}, "seebeck_coefficient_by_axis_microvolt_per_K": {"a": {"300 K": [608, 411, 226, 73], "600 K": [703, 505, 309, 130], "900 K": [748, 554, 356, 168]}, "c": {"300 K": [587, 392, 216, 73], "600 K": [699, 501, 307, 133], "900 K": [751, 556, 360, 174]}}, "conductivity_over_relaxation_time_1e18_per_ohm_m_s": {"300 K": [0.026, 0.26, 2.7, 27], "600 K": [0.026, 0.26, 2.6, 25], "900 K": [0.024, 0.24, 2.4, 23]}, "conductivity_over_relaxation_time_by_axis_1e18_per_ohm_m_s": {"a": {"300 K": [0.025, 0.25, 2.6, 27], "600 K": [0.026, 0.26, 2.6, 25], "900 K": [0.024, 0.24, 2.4, 22]}, "c": {"300 K": [0.029, 0.28, 2.8, 26], "600 K": [0.027, 0.27, 2.7, 25], "900 K": [0.025, 0.25, 2.5, 23]}}, "undoped_seebeck_coefficient_microvolt_per_K": {"900 K": -484}, "undoped_seebeck_coefficient_with_scattering_by_density_of_states_microvolt_per_K": {"900 K": -682}, "undoped_seebeck_coefficient_by_axis_microvolt_per_K": {"a": {"900 K": -487}, "c": {"900 K": -476}}, "undoped_conductivity_over_relaxation_time_1e18_per_ohm_m_s": {"900 K": 0.003}, "undoped_conductivity_over_relaxation_time_by_axis_1e18_per_ohm_m_s": {"a": {"900 K": 0.003}, "c": {"900 K": 0.003}}, "undoped_carriers_of_each_sign_per_cm3": {"900 K": 1.8e+16}, "fermi_level_below_the_valence_band_top_eV": {"300 K": [-0.1, -0.04, 0.03, 0.16], "600 K": [-0.27, -0.15, -0.02, 0.14], "900 K": [-0.47, -0.29, -0.11, 0.11]}, "conductivity_mass_in_electron_masses": {"300 K": [1.1, 1.1, 1.1, 1.1], "600 K": [1.1, 1.1, 1.1, 1.1], "900 K": [1.2, 1.2, 1.2, 1.2]}, "seebeck_mass_in_electron_masses": {"300 K": [2.3, 2.3, 2.5, 2.5], "600 K": [2.5, 2.5, 2.5, 2.5], "900 K": [2.5, 2.5, 2.5, 2.4]}, "highest_power_factor_over_relaxation_time_1e10_W_per_m_K2_s": {"300 K": 17, "600 K": 43, "900 K": 65}, "doping_at_that_power_factor_per_cm3": {"300 K": 4e+20, "600 K": 8e+20, "900 K": 1e+21}, "seebeck_coefficient_at_that_power_factor_microvolt_per_K": {"300 K": 128, "600 K": 146, "900 K": 170}, "gap_of_these_bands_eV": 1.26}, "ground_state": {"method": "r²SCAN", "program": "dft", "energy_above_hull_meV_per_atom": 6, "magnetic_order": "none"}, "notes_on_the_results": {"notes": ["The bands are r²SCAN's, corrected by a fit to HSE06's own levels at 53 k-points. Near the edges the fit misses a point that is left out of it by about 5 meV, on average.", "The bands have a gap of 1.26 eV, against a gap of 0.43 eV in r²SCAN with spin–orbit coupling.", "Within 0.3 eV of their top, the valence bands have maxima at Γ (one valley) and at Γ (one valley, shared by 2 bands, 0.04 eV lower).", "At 900 K and light doping, the undoped crystal's own electrons and holes shrink the second set's values, which then hang on the gap.", "The undoped values hang on the gap, and the coefficient above all on the assumption that electrons and holes have the same relaxation time. At 900 K they hold only for a perfect crystal, since a real one's defects can outnumber so few carriers. At 300 and 600 K the gap is too wide for the sums to give them.", "The highest power factor is sought among the dopings of 10¹⁷ to 10²¹ per cm³ that give the coefficient the carriers' own sign, and leave the Fermi level within 0.5 eV of the gap. At 900 K it is still rising at one of those limits."]}, "run_times": {"this_property": ["r²SCAN+SOC single point with band energies, 7 runs (8 atoms, 5×5×5 k-mesh): from 12 s (bands at 15 k-points) to 34 s (bands at 69 k-points) on 16 vCPUs (AMD EPYC), summing to 2.2 min.", "Gaussian-process model of a hybrid's correction to the bands, 3 runs: 1 to 2 s each on 4 vCPUs (Intel Xeon), summing to 5 s.", "HSE06+SOC single point with band energies, 2 runs (8 atoms, 16 k-points, light settings): 2.5 min (bands at 28 k-points) and 2.6 min (bands at 20 k-points) on 16 vCPUs (AMD EPYC).", "BoltzTraP2, band interpolation and Boltzmann transport (8 atoms, 12 bands, 205 irreducible k-points): 13 s on 4 vCPUs (Intel Xeon).", "BoltzTraP2, band interpolation and search for valleys (8 atoms, 12 bands, 205 irreducible k-points): 11 s on 4 vCPUs (Intel Xeon).", "Together these used 2.0 vCPU-hours."]}}